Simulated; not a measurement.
{"formula": "YZrIr", "space_group": "P-62m", "property": "plasma frequency and Fermi velocity", "method": {"name": "r²SCAN", "program": "The DFT code and BoltzTraP2 26.3.1", "known_error": "In our tests on 28 metals, its plasma frequencies missed the measured ones by 13% in the median and were mostly too high, most of all in the magnets Fe and FeSn, at 1.7 and 2.6 times the measured."}, "notes": ["BoltzTraP2 interpolated the bands from 1400 irreducible k-points. The sums over the Fermi surface are at 300 K, without spin–orbit coupling. The plasma frequency is Drude's, unscreened. All electrons are taken to have one mean free path λ, which isn't calculated. Correlations that make electrons heavier are left out."], "caution": "The crystal's structure or ground state is in some doubt; see the notes after the results.", "values": {"plasma_frequency_eV": 2.83, "rms_fermi_velocity_1e5_m_per_s": 2.69, "resistivity_times_mean_free_path_1e-16_ohm_m2": 17.9, "lowest_plasma_frequency_eV": 2.58, "highest_plasma_frequency_eV": 3.28, "resistivity_times_mean_free_path_along_best_axis_1e-16_ohm_m2": 13.9, "resistivity_times_mean_free_path_along_worst_axis_1e-16_ohm_m2": 21.0}, "structure": {"cell": {"a": 7.039, "c": 4.655}, "sites": [["Y", "3f", 0.417, 0, 0], ["Zr", "3g", 0.7433, 0, 0.5], ["Ir", "1a", 0, 0, 0], ["Ir", "2d", "1/3", "2/3", 0.5]], "relaxed_in": "r²SCAN", "starting_structure": "a calculated one from the Alexandria database"}, "ground_state": {"method": "r²SCAN", "program": "dft", "energy_above_hull_meV_per_atom": 71, "magnetic_order": "none"}, "notes_on_the_results": {"notes": ["The plasma frequency is 2.58 eV in the ab plane and 3.28 along c, with a root mean square of 2.83. On their own k-mesh, these sums have 0.94 states per eV and atom at the Fermi level.", "The resistivity times λ is 21.0 × 10⁻¹⁶ Ω m² in the ab plane and 13.9 along c, with a harmonic mean of 17.9.", "The remaining notes are on the crystal's structure and ground state.", "The crystal lies 71 meV per atom above another structure of this formula, one built by analogy with a form of YIrSi, in space group Pnma."]}, "run_times": {"this_property": ["r²SCAN single point with band energies (9 atoms, 324 k-points, bands at 48 k-points): 28 s on 4 vCPUs (Intel Xeon).", "r²SCAN single point with band energies, 8 runs (9 atoms, 324 k-points): from 11 s (bands at 112 k-points) to 57 s (bands at 1,400 k-points) on 16 vCPUs, summing to 3.7 min.", "BoltzTraP2, band interpolation and Boltzmann transport, 5 runs (9 atoms, 9 bands): from 2 s (48 irreducible k-points) to 16 s (1,400 irreducible k-points) on 4 vCPUs (AMD EPYC), summing to 29 s.", "Together these used 63 vCPU-minutes."]}}